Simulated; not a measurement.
{"formula": "Ac2ScInO6", "space_group": "P2_1/c", "property": "relaxed structure and formation energy", "method": {"name": "r²SCAN", "program": "dft", "known_error": "On oxides and halides in our tests, it missed measured formation enthalpies by 0.07 eV per atom and volumes by 1% on average."}, "notes": ["A learned potential took the relaxation's first steps, and DFT finished it. No distortion of lower symmetry was looked for, except any that an order of spins or orbitals brings, so the crystal may be unstable against one.", "The values with spin–orbit coupling rest on a further run, with no atom moved. All the others leave it out.", "The hull is built from a list of measured and predicted phases of these elements, in the same method. Most of those were relaxed by a learned potential and then loosely by DFT, which in a few left the potential's cell as it was.", "In our tests the cohesive energies of 22 transition metals missed by 0.4 eV per atom on average, and a compound carries its elements' errors in proportion.", "A label such as O1 counts that element's sites, in the structure's order.", "Our list of phases has no other structure of this formula, so none was compared.", "Actinium has no stable isotope, so this crystal is radioactive.", "The gap in r²SCAN is typically 20 to 30% too narrow, by our tests."], "values": {"formation_energy_eV_per_atom": -3.308, "energy_above_hull_meV_per_atom": 0, "cohesive_energy_eV_per_atom": 6.36, "band_gap_eV": 4.64, "gap_is_direct": false, "least_direct_gap_eV": 4.97, "density_g_per_cm3": 8.24, "volume_Å3_per_atom": 14.31, "magnetic_order": "none", "formation_energy_with_spin_orbit_eV_per_atom": -3.304, "band_gap_with_spin_orbit_eV": 4.63, "least_direct_gap_with_spin_orbit_eV": 4.91, "dimensions_of_bonding": 3, "is_polar": false, "nearest_neighbours_Å": {"Sc–O": 2.1, "In–O": 2.17, "Ac–O": 2.5}, "neighbours": {"Sc": "6 O (4 at 2.10 and 2 at 2.11 Å) [ScO₆ octahedron]", "In": "6 O at 2.17 Å [InO₆ octahedron]", "Ac": "8 O at 2.50 to 2.96 Å [2 more O at 3.38 to 3.39 Å]", "O1": "1 Sc at 2.11 Å, 1 In at 2.17 Å (Sc–O–In 152°) and 3 Ac (1 at 2.53, 1 at 2.78 and 1 at 2.96 Å)", "O2": "1 Sc at 2.10 Å, 1 In at 2.17 Å (Sc–O–In 153°) and 3 Ac (1 at 2.53, 1 at 2.79 and 1 at 2.95 Å)", "O3": "1 Sc at 2.10 Å, 1 In at 2.17 Å (Sc–O–In 152°) and 2 Ac at 2.50 and 2.64 Å"}, "shortest_distances_of_other_pairs_Å": {"In–Ac": 3.43, "Sc–Ac": 3.43}, "lowest_mixture_of_other_formulas": [{"formula": "AcInO3", "space_group": "Pnma", "share_of_atoms": 0.5, "formation_energy_eV_per_atom": -2.79, "structure_is_by_analogy": true}, {"formula": "AcScO3", "space_group": "Pnma", "share_of_atoms": 0.5, "formation_energy_eV_per_atom": -3.823, "structure_is_by_analogy": true}], "energy_above_that_mixture_meV_per_atom": -2}, "structure": {"cell": {"a": 5.842, "b": 5.912, "c": 10.135, "beta": 125.13}, "sites": [["Sc", "2a", 0, 0, 0], ["In", "2d", 0.5, 0, 0.5], ["Ac", "4e", 0.2414, 0.0377, 0.7502], ["O", "4e", 0.1593, 0.2144, 0.4529], ["O", "4e", 0.2403, 0.7066, 0.4546], ["O", "4e", 0.3317, 0.0256, 0.2459]], "relaxed_in": "r²SCAN", "before_relaxation": {"source": "a calculated one from the Alexandria database", "space_group": "P2_1/c", "cell": {"a": 5.875, "b": 5.975, "c": 10.21, "beta": 125.09}, "sites": [["Sc", "2a", 0, 0, 0], ["In", "2d", 0.5, 0, 0.5], ["Ac", "4e", 0.2402, 0.0422, 0.7503], ["O", "4e", 0.1523, 0.2123, 0.4494], ["O", "4e", 0.2395, 0.7032, 0.4516], ["O", "4e", 0.3371, 0.031, 0.2451]]}}, "notes_on_the_results": {"notes": ["Through its 6 O, Sc shares faces with 2 Ac, edges with 4 Ac, and corners with 6 In and 2 Ac. Through its 6 O, In shares faces with 2 Ac, edges with 4 Ac, and corners with 6 Sc and 2 Ac. Through its 8 O, Ac shares faces with 1 Sc and 1 In, edges with 2 Sc, 2 In and 4 Ac, and corners with 1 Sc, 1 In and 6 Ac.", "The formation energy is relative to hcp Sc (ferromagnetic in r²SCAN, unlike the real metal; the moments lower that metal by about 40 meV per Sc atom), tetragonal In, fcc Ac and O₂ molecules.", "The relaxed crystal is itself among the listed phases, one from Alexandria.", "No moments survive from a start with parallel spins.", "The band gap is indirect, from the zone-boundary point k = (0.5, 0, 0) to Γ. The least direct gap lies at Γ. Here k is in the reciprocal axes of the conventional cell."]}, "run_times": {"relaxation_and_ground_state": ["The learned potential PET-MAD, first guess at the structure, which DFT may not use (20 atoms): 13 s on 4 vCPUs (AMD EPYC).", "r²SCAN single point, 2 runs (20 atoms): 16 s (24 k-points) and 95 s (36 k-points, spin-polarised) on 4 vCPUs (Intel Xeon).", "r²SCAN single point (20 atoms, 150 k-points): 21 s on 16 vCPUs (Intel Xeon).", "r²SCAN relaxation (20 atoms, 36 k-points, 8 steps): 56 s on 16 vCPUs (Intel Xeon).", "r²SCAN single point with band energies (20 atoms, 36 k-points, bands at 97 k-points): 32 s on 16 vCPUs (Intel Xeon).", "r²SCAN single point with band energies (20 atoms, 36 k-points, bands at 20 k-points): 31 s on 4 vCPUs (Intel Xeon).", "r²SCAN+SOC single point with band energies (20 atoms, 24 k-points, bands at 13 k-points): 1.7 min on 16 vCPUs (Intel Xeon).", "Together these used 67 vCPU-minutes."]}}